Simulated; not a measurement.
{"material": "AgMg(110) on MoB₂(01−12) (rhombohedral MoB₂ structure)", "family": "metal films on borides", "design": {"metal": "AgMg(110)", "substrate": "MoB2(01-12)"}, "interface": "AgMg(110) on MoB₂(01−12) (rhombohedral MoB₂ structure)", "metal_structure": "caesium chloride", "model": "A clean film on a clean face, at 0 K. It is strained to a common cell with at least six of its atoms to a layer, and never to a smaller one or a multiple of that, even where the two lattices match, so it usually meets the face at many different sites. The work of adhesion is the work to part them, or twice the metal's surface energy if that is less. The contact angle follows from it by the Young–Dupré equation.", "method": "r²SCAN+rVV10 with PAW at 450 eV, in the DFT code. The learned potential PET-MAD searched for the face's reconstruction and the film's placing, and DFT relaxed the lowest that it found, with the ceramic's lower half held and the film's outer layers rigid. There is no dipole correction. Each material's crystal and surface energy, and an insulator's band edges, were calculated once beforehand, and aren't among this design's timed runs.", "check_against_measurements": {"summary": "The work of adhesion was compared with published wetting, mostly read at second hand (Samsonov 1973, Passerone 2006 and 2007, and others). Nearly all is of liquid drops, whose works were divided by 0.78, the median ratio of the liquids' measured tensions to the calculated surface energies. On 18 pairs, changes were 1.21 J/m² off, against 1.36 for predicting none. All 18 were calculated to wet fully, though 13 were measured at over 90°, perhaps on oxidised faces. Each value is then twice the metal's surface energy, whatever the substrate. With one disputed pair, Cu on TiB₂, the method is no better than predicting no change. The height is unchecked. Those pairs are all on TiB₂, ZrB₂ and HfB₂, so the other borides are unchecked, as are films of Sb, Bi and compounds.", "properties": {"work of adhesion": {"bar": "missed, with an error in a change of 1.21 J/m² where at most 0.45 was allowed, and 55% of signs right where 80% were needed", "least_change_taken_as_resolved": "1.3 J/m²"}}}, "warnings": ["The film is perfectly ordered, and none of its elements is let gather at a face. Its contact angle is only formal."], "caution": "Some of these results are doubtful; see the notes after them.", "work_of_adhesion_J_per_m2": 2.18, "work_to_part_J_per_m2": 2.58, "work_to_part_before_sides_relax_J_per_m2": 3.27, "work_to_part_by_PET_MAD_J_per_m2": 2.03, "given_back_as_sides_relax_J_per_m2": {"film": 0.56, "ceramic": 0.14}, "contact_angle_degrees": 0, "metal_surface_energy_J_per_m2": 1.09, "ceramic_surface_energy_mean_of_both_faces_J_per_m2": 3.27, "first_layer_above_highest_ceramic_atom_angstrom": 1.75, "first_layer_to_nearest_ceramic_atom": {"Ag–Mo": {"least_angstrom": 2.78, "mean_angstrom": 2.98, "film_atoms": 7, "film_atoms_near_the_least": 6, "near_means_within_angstrom": 0.35}, "Ag–B": {"least_angstrom": 2.32, "mean_angstrom": 2.67, "film_atoms": 7, "film_atoms_near_the_least": 3, "near_means_within_angstrom": 0.35}, "Mg–Mo": {"least_angstrom": 2.81, "mean_angstrom": 2.94, "film_atoms": 7, "film_atoms_near_the_least": 7, "near_means_within_angstrom": 0.35}, "Mg–B": {"least_angstrom": 2.41, "mean_angstrom": 2.58, "film_atoms": 7, "film_atoms_near_the_least": 6, "near_means_within_angstrom": 0.35}}, "in_the_top_angstrom_of_a_cell_of_the_bare_face": "1 Mo and 4 B", "area_angstrom2": 107.8, "film_principal_strains": [0.0514, -0.0418], "angle_as_laid_between_film_shortest_in_plane_bond_and_face_shortest_repeat_degrees": 20.1, "k_mesh": [3, 2, 1], "crystals": ["MoB₂ is indexed in R-3m, with a = 3.010 Å, c = 20.848 Å, as DFT relaxed it. It started from the Materials Project's entry mp-2331, which PET-MAD relaxed first.", "AgMg is indexed in Pm-3m, with a = 3.288 Å, as DFT relaxed it. It started from the Crystallography Open Database's entry 1509456, which PET-MAD relaxed first."], "structure_relaxed_by_PET_MAD": {"cell_angstrom": [[3.01, 7.163, 0.0], [-12.038, 7.163, 0.0], [0.0, 0.0, 29.133]], "elements": ["Mo", "Mo", "Mo", "Mo", "Mo", "B", "B", "B", "B", "B", "B", "B", "B", "B", "B", "B", "B", "B", "B", "B", "B", "B", "B", "B", "B", "Mo", "Mo", "Mo", "Mo", "Mo", "Mo", "Mo", "Mo", "Mo", "Mo", "B", "B", "B", "B", "B", "B", "B", "B", "B", "B", "B", "B", "B", "B", "B", "B", "B", "B", "B", "B", "Mo", "Mo", "Mo", "Mo", "Mo", "Mo", "Mo", "Mo", "Mo", "Mo", "B", "B", "B", "B", "B", "B", "B", "B", "B", "B", "B", "B", "B", "B", "B", "B", "B", "B", "B", "B", "Mo", "Mo", "Mo", "Mo", "Mo", "Mo", "Mo", "Mo", "Mo", "Mo", "B", "B", "B", "B", "B", "B", "B", "B", "B", "B", "B", "B", "B", "B", "B", "B", "B", "B", "B", "B", "Mo", "Mo", "Mo", "Mo", "Mo", "Mg", "Mg", "Mg", "Mg", "Mg", "Mg", "Mg", "Ag", "Ag", "Ag", "Ag", "Ag", "Ag", "Ag", "Mg", "Mg", "Mg", "Mg", "Mg", "Mg", "Mg", "Ag", "Ag", "Ag", "Ag", "Ag", "Ag", "Ag", "Mg", "Mg", "Mg", "Mg", "Mg", "Mg", "Mg", "Ag", "Ag", "Ag", "Ag", "Ag", "Ag", "Ag", "Mg", "Mg", "Mg", "Mg", "Mg", "Mg", "Mg", "Ag", "Ag", "Ag", "Ag", "Ag", "Ag", "Ag"], "positions_angstrom": [[-10.533, 6.334, 5.5], [-7.524, 6.334, 5.5], [-4.514, 6.334, 5.5], [1.505, 6.334, 5.5], [-1.504, 6.334, 5.5], [-9.029, 7.989, 5.688], [-6.019, 7.989, 5.688], [-3.009, 7.989, 5.688], [0.0, 0.826, 5.688], [0.0, 7.989, 5.688], [-7.523, 11.374, 6.178], [-4.514, 11.374, 6.178], [-4.514, 4.21, 6.178], [1.506, 4.21, 6.178], [-1.504, 4.21, 6.178], [-9.028, 12.111, 6.463], [-6.018, 12.111, 6.463], [-6.018, 4.948, 6.463], [0.001, 4.948, 6.463], [-3.009, 4.948, 6.463], [-7.524, 8.362, 6.361], [-4.514, 8.362, 6.361], [-1.505, 8.362, 6.361], [-10.533, 8.362, 6.361], [-1.505, 1.199, 6.361], [-9.028, 9.948, 7.095], [-6.019, 9.948, 7.095], [-3.009, 9.948, 7.095], [0.0, 2.784, 7.095], [-3.009, 2.784, 7.095], [-9.028, 14.077, 7.822], [-9.028, 6.914, 7.822], [-6.019, 6.914, 7.822], [0.0, 6.914, 7.822], [-3.009, 6.914, 7.822], [-7.524, 8.596, 8.251], [-4.514, 8.596, 8.251], [-1.505, 8.596, 8.251], [-10.533, 8.596, 8.251], [-1.505, 1.432, 8.251], [-9.028, 11.944, 8.394], [-6.019, 11.944, 8.394], [-6.019, 4.78, 8.394], [0.0, 4.78, 8.394], [-3.009, 4.78, 8.394], [-7.524, 12.741, 9.05], [-7.524, 5.577, 9.05], [-4.514, 5.577, 9.05], [1.505, 5.577, 9.05], [-1.505, 5.577, 9.05], [-9.029, 8.854, 9.107], [-6.019, 8.854, 9.107], [-3.009, 8.854, 9.107], [0.0, 1.691, 9.107], [0.0, 8.854, 9.107], [-7.524, 10.588, 9.582], [-4.514, 10.588, 9.582], [-4.514, 3.424, 9.582], [-10.534, 10.588, 9.582], [-1.505, 3.424, 9.582], [-7.528, 7.55, 10.385], [-4.514, 7.551, 10.383], [-1.502, 7.552, 10.384], [-10.535, 7.55, 10.388], [1.509, 7.554, 10.391], [-9.032, 9.265, 10.831], [-6.024, 9.256, 10.829], [-3.008, 9.255, 10.829], [0.005, 2.097, 10.834], [-3.011, 2.097, 10.83], [-7.528, 12.549, 10.904], [-7.529, 5.383, 10.894], [-4.513, 5.386, 10.892], [1.511, 5.388, 10.903], [-1.501, 5.389, 10.896], [-9.03, 13.371, 11.59], [-9.03, 6.203, 11.575], [-6.023, 6.201, 11.565], [0.009, 6.213, 11.571], [-3.009, 6.21, 11.567], [-7.527, 9.522, 11.679], [-4.519, 9.516, 11.67], [-1.503, 9.52, 11.683], [-10.531, 9.523, 11.688], [-1.502, 2.358, 11.674], [-9.028, 11.22, 12.128], [-6.021, 11.214, 12.113], [-6.02, 4.052, 12.099], [0.006, 4.057, 12.109], [-3.006, 4.062, 12.098], [-9.024, 8.18, 12.888], [-6.031, 8.172, 12.898], [-3.016, 8.18, 12.896], [0.003, 1.026, 12.914], [0.009, 8.194, 12.906], [-7.536, 9.842, 13.456], [-4.519, 9.838, 13.431], [-1.506, 9.812, 13.484], [-10.528, 9.818, 13.49], [-1.502, 2.69, 13.436], [-9.031, 13.181, 13.485], [-9.029, 6.013, 13.439], [-6.029, 5.982, 13.421], [0.015, 6.014, 13.413], [-3.009, 6.013, 13.434], [-10.52, 6.771, 13.962], [-7.524, 6.747, 13.951], [-4.526, 6.765, 13.961], [1.497, 6.803, 14.021], [-1.494, 6.773, 13.944], [-9.036, 10.14, 14.255], [-6.026, 10.095, 14.242], [-3.015, 10.137, 14.189], [0.007, 2.983, 14.209], [-3.015, 2.997, 14.201], [-7.498, 11.816, 14.538], [-7.536, 4.63, 14.528], [-4.523, 4.657, 14.524], [1.503, 4.644, 14.551], [-1.496, 4.675, 14.494], [-3.135, 13.251, 16.468], [-7.658, 8.591, 15.565], [-8.885, 11.017, 16.86], [-10.564, 16.15, 15.667], [-9.048, 13.733, 16.188], [-14.835, 13.707, 16.266], [-2.77, 10.095, 16.605], [-4.697, 8.351, 15.581], [-5.907, 10.53, 16.725], [-6.078, 13.396, 16.571], [-12.12, 11.19, 16.843], [-10.518, 8.852, 16.504], [-12.044, 13.923, 16.015], [-12.148, 18.152, 16.772], [-4.51, 5.252, 18.927], [-5.284, 8.322, 18.595], [-6.522, 11.502, 19.067], [-10.904, 10.401, 19.087], [-7.187, 14.557, 18.941], [-11.891, 13.53, 18.784], [-12.711, 16.545, 18.931], [-4.344, 13.455, 18.971], [-7.995, 9.023, 18.428], [-9.207, 12.661, 19.034], [-13.771, 11.474, 19.098], [-9.938, 15.62, 18.348], [-14.646, 14.597, 18.949], [-3.728, 10.546, 19.061], [-3.925, 12.012, 21.308], [-7.795, 7.918, 21.308], [-8.655, 10.988, 21.308], [-10.374, 17.128, 21.308], [-9.514, 14.058, 21.308], [-14.244, 13.035, 21.308], [-3.065, 8.942, 21.308], [-5.0, 6.895, 21.308], [-5.86, 9.965, 21.308], [-6.72, 13.035, 21.308], [-11.449, 12.012, 21.308], [-10.589, 8.942, 21.308], [-12.309, 15.082, 21.308], [-13.169, 18.152, 21.308], [-4.57, 5.36, 23.633], [-5.43, 8.43, 23.633], [-6.29, 11.5, 23.633], [-11.019, 10.476, 23.633], [-7.15, 14.57, 23.633], [-11.879, 13.547, 23.633], [-12.739, 16.617, 23.633], [-4.355, 13.547, 23.633], [-8.225, 9.453, 23.633], [-9.085, 12.523, 23.633], [-13.814, 11.5, 23.633], [-9.944, 15.593, 23.633], [-14.674, 14.57, 23.633], [-3.495, 10.476, 23.633]]}, "structure_relaxed_by_DFT": {"cell_angstrom": [[3.01, 7.163, 0.0], [-12.038, 7.163, 0.0], [0.0, 0.0, 29.133]], "elements": ["Mo", "Mo", "Mo", "Mo", "Mo", "B", "B", "B", "B", "B", "B", "B", "B", "B", "B", "B", "B", "B", "B", "B", "B", "B", "B", "B", "B", "Mo", "Mo", "Mo", "Mo", "Mo", "Mo", "Mo", "Mo", "Mo", "Mo", "B", "B", "B", "B", "B", "B", "B", "B", "B", "B", "B", "B", "B", "B", "B", "B", "B", "B", "B", "B", "Mo", "Mo", "Mo", "Mo", "Mo", "Mo", "Mo", "Mo", "Mo", "Mo", "B", "B", "B", "B", "B", "B", "B", "B", "B", "B", "B", "B", "B", "B", "B", "B", "B", "B", "B", "B", "Mo", "Mo", "Mo", "Mo", "Mo", "Mo", "Mo", "Mo", "Mo", "Mo", "B", "B", "B", "B", "B", "B", "B", "B", "B", "B", "B", "B", "B", "B", "B", "B", "B", "B", "B", "B", "Mo", "Mo", "Mo", "Mo", "Mo", "Mg", "Mg", "Mg", "Mg", "Mg", "Mg", "Mg", "Ag", "Ag", "Ag", "Ag", "Ag", "Ag", "Ag", "Mg", "Mg", "Mg", "Mg", "Mg", "Mg", "Mg", "Ag", "Ag", "Ag", "Ag", "Ag", "Ag", "Ag", "Mg", "Mg", "Mg", "Mg", "Mg", "Mg", "Mg", "Ag", "Ag", "Ag", "Ag", "Ag", "Ag", "Ag", "Mg", "Mg", "Mg", "Mg", "Mg", "Mg", "Mg", "Ag", "Ag", "Ag", "Ag", "Ag", "Ag", "Ag"], "positions_angstrom": [[-10.533, 6.334, 5.5], [-7.524, 6.334, 5.5], [-4.514, 6.334, 5.5], [1.505, 6.334, 5.5], [-1.504, 6.334, 5.5], [-9.029, 7.989, 5.688], [-6.019, 7.989, 5.688], [-3.009, 7.989, 5.688], [0.0, 0.826, 5.688], [0.0, 7.989, 5.688], [-7.523, 11.374, 6.178], [-4.514, 11.374, 6.178], [-4.514, 4.21, 6.178], [1.506, 4.21, 6.178], [-1.504, 4.21, 6.178], [-9.028, 12.111, 6.463], [-6.018, 12.111, 6.463], [-6.018, 4.948, 6.463], [0.001, 4.948, 6.463], [-3.009, 4.948, 6.463], [-7.524, 8.362, 6.361], [-4.514, 8.362, 6.361], [-1.505, 8.362, 6.361], [-10.533, 8.362, 6.361], [-1.505, 1.199, 6.361], [-9.028, 9.948, 7.095], [-6.019, 9.948, 7.095], [-3.009, 9.948, 7.095], [0.0, 2.784, 7.095], [-3.009, 2.784, 7.095], [-9.028, 14.077, 7.822], [-9.028, 6.914, 7.822], [-6.019, 6.914, 7.822], [0.0, 6.914, 7.822], [-3.009, 6.914, 7.822], [-7.524, 8.596, 8.251], [-4.514, 8.596, 8.251], [-1.505, 8.596, 8.251], [-10.533, 8.596, 8.251], [-1.505, 1.432, 8.251], [-9.028, 11.944, 8.394], [-6.019, 11.944, 8.394], [-6.019, 4.78, 8.394], [0.0, 4.78, 8.394], [-3.009, 4.78, 8.394], [-7.524, 12.741, 9.05], [-7.524, 5.577, 9.05], [-4.514, 5.577, 9.05], [1.505, 5.577, 9.05], [-1.505, 5.577, 9.05], [-9.029, 8.854, 9.107], [-6.019, 8.854, 9.107], [-3.009, 8.854, 9.107], [0.0, 1.691, 9.107], [0.0, 8.854, 9.107], [-7.524, 10.588, 9.582], [-4.514, 10.588, 9.582], [-4.514, 3.424, 9.582], [-10.534, 10.588, 9.582], [-1.505, 3.424, 9.582], [-7.526, 7.547, 10.394], [-4.513, 7.546, 10.394], [-1.501, 7.547, 10.396], [-10.534, 7.547, 10.396], [1.509, 7.548, 10.4], [-9.031, 9.265, 10.821], [-6.023, 9.265, 10.813], [-3.007, 9.261, 10.817], [0.003, 2.1, 10.823], [-3.009, 2.1, 10.822], [-7.526, 12.552, 10.889], [-7.524, 5.388, 10.884], [-4.515, 5.389, 10.886], [1.51, 5.389, 10.889], [-1.504, 5.385, 10.886], [-9.027, 13.352, 11.579], [-9.031, 6.19, 11.563], [-6.023, 6.185, 11.562], [0.004, 6.188, 11.554], [-3.008, 6.187, 11.56], [-7.526, 9.529, 11.669], [-4.518, 9.522, 11.655], [-1.504, 9.52, 11.679], [-10.533, 9.523, 11.681], [-1.501, 2.36, 11.672], [-9.031, 11.215, 12.135], [-6.02, 11.217, 12.114], [-6.022, 4.048, 12.116], [0.002, 4.05, 12.115], [-3.008, 4.048, 12.114], [-9.022, 8.186, 12.871], [-6.031, 8.175, 12.869], [-3.013, 8.181, 12.873], [-0.0, 1.026, 12.902], [0.006, 8.187, 12.885], [-7.534, 9.864, 13.436], [-4.522, 9.872, 13.396], [-1.505, 9.804, 13.487], [-10.529, 9.824, 13.482], [-1.502, 2.694, 13.446], [-9.031, 13.167, 13.442], [-9.025, 6.008, 13.427], [-6.022, 5.991, 13.412], [0.015, 5.997, 13.395], [-3.012, 6.006, 13.418], [-10.519, 6.77, 13.969], [-7.524, 6.755, 13.976], [-4.521, 6.76, 13.967], [1.502, 6.783, 13.99], [-1.494, 6.773, 13.934], [-9.036, 10.144, 14.252], [-6.026, 10.14, 14.217], [-3.019, 10.131, 14.202], [0.008, 2.992, 14.22], [-3.013, 2.991, 14.212], [-7.506, 11.829, 14.516], [-7.531, 4.648, 14.512], [-4.516, 4.648, 14.487], [1.501, 4.65, 14.532], [-1.506, 4.678, 14.488], [-3.014, 13.433, 16.263], [-7.637, 8.642, 15.597], [-8.879, 11.037, 16.84], [-10.566, 16.177, 15.736], [-9.032, 13.765, 16.128], [-14.868, 13.8, 16.158], [-2.773, 10.26, 16.618], [-4.59, 8.544, 15.444], [-5.911, 10.589, 16.704], [-6.049, 13.491, 16.453], [-12.095, 11.223, 16.833], [-10.536, 8.882, 16.431], [-12.041, 13.951, 15.983], [-12.135, 18.218, 16.755], [-4.553, 5.242, 18.841], [-5.299, 8.32, 18.489], [-6.553, 11.524, 19.005], [-10.887, 10.384, 19.027], [-7.181, 14.554, 18.842], [-11.904, 13.532, 18.746], [-12.722, 16.514, 18.834], [-4.347, 13.443, 18.822], [-8.01, 9.083, 18.512], [-9.237, 12.677, 18.983], [-13.758, 11.465, 19.051], [-9.898, 15.594, 18.434], [-14.673, 14.546, 18.922], [-3.818, 10.531, 19.037], [-3.92, 12.008, 21.217], [-7.79, 7.915, 21.217], [-8.65, 10.985, 21.217], [-10.369, 17.125, 21.217], [-9.509, 14.055, 21.217], [-14.239, 13.031, 21.217], [-3.06, 8.938, 21.217], [-4.995, 6.891, 21.217], [-5.855, 9.961, 21.217], [-6.715, 13.031, 21.217], [-11.444, 12.008, 21.217], [-10.584, 8.938, 21.217], [-12.304, 15.078, 21.217], [-13.164, 18.148, 21.217], [-4.565, 5.356, 23.542], [-5.425, 8.426, 23.542], [-6.285, 11.496, 23.542], [-11.014, 10.473, 23.542], [-7.145, 14.566, 23.542], [-11.874, 13.543, 23.542], [-12.734, 16.613, 23.542], [-4.35, 13.543, 23.542], [-8.22, 9.45, 23.542], [-9.079, 12.52, 23.542], [-13.809, 11.496, 23.542], [-9.939, 15.59, 23.542], [-14.669, 14.566, 23.542], [-3.49, 10.473, 23.542]]}, "work_of_adhesion_is_capped": "The calculated work to part is larger than the metal's own work of cohesion, so the work of adhesion is the latter. The work to part is the interface's, and a margin of under about 0.1 J/m² doesn't settle which would break first.", "notes_on_the_results": {"warnings": ["The first layer's atoms have moved sideways against one another by 1.0 Å in rms, so that layer has turned or rearranged under the rest of the film, and the results are for that structure. In PET-MAD this placing takes 2.03 J/m² to part, against a median of 2.00 for all 16."]}, "run_times": ["search of a film's placings with PET-MAD (176 atoms): 254 s on 16 vCPUs (AMD EPYC).", "r²SCAN+rVV10 relaxation of a slab, 6 runs (56 to 176 atoms): 47 to 919 s each on 16 vCPUs (AMD EPYC, Intel Xeon)."]}